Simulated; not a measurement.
{"formula": "CaNi4Ga6", "space_group": "P-6m2", "property": "plasma frequency and Fermi velocity", "method": {"name": "r²SCAN", "program": "The DFT code and BoltzTraP2 26.3.1", "known_error": "In our tests on 28 metals, its plasma frequencies missed the measured ones by 13% in the median and were mostly too high, most of all in the magnets Fe and FeSn, at 1.7 and 2.6 times the measured."}, "notes": ["BoltzTraP2 interpolated the bands from 126 irreducible k-points. The sums over the Fermi surface are at 300 K, without spin–orbit coupling. The plasma frequency is Drude's, unscreened. All electrons are taken to have one mean free path λ, which isn't calculated. Correlations that make electrons heavier are left out."], "values": {"plasma_frequency_eV": 5.01, "rms_fermi_velocity_1e5_m_per_s": 6.45, "resistivity_times_mean_free_path_1e-16_ohm_m2": 13.8, "lowest_plasma_frequency_eV": 3.59, "highest_plasma_frequency_eV": 7.03, "resistivity_times_mean_free_path_along_best_axis_1e-16_ohm_m2": 7.46, "resistivity_times_mean_free_path_along_worst_axis_1e-16_ohm_m2": 24.1}, "structure": {"cell": {"a": 6.891, "c": 3.92}, "sites": [["Ca", "1a", 0, 0, 0], ["Ni", "1c", "1/3", "2/3", 0], ["Ni", "3k", 0.7878, 0.2122, 0.5], ["Ga", "3j", 0.5342, 0.4658, 0], ["Ga", "3k", 0.1982, 0.8018, 0.5]], "relaxed_in": "r²SCAN", "starting_structure": "a calculated one from the Alexandria database"}, "ground_state": {"method": "r²SCAN", "program": "dft", "energy_above_hull_meV_per_atom": 70, "magnetic_order": "none"}, "notes_on_the_results": {"notes": ["The plasma frequency is 3.59 eV in the ab plane and 7.03 along c, with a root mean square of 5.01. On their own k-mesh, these sums have 0.34 states per eV and atom at the Fermi level.", "The resistivity times λ is 24.1 × 10⁻¹⁶ Ω m² in the ab plane and 7.46 along c, with a harmonic mean of 13.8."]}, "run_times": {"this_property": ["r²SCAN single point with band energies (11 atoms, 360 k-points, bands at 56 k-points): 29 s on 4 vCPUs (AMD EPYC).", "r²SCAN single point with band energies, 2 runs (11 atoms, 360 k-points): 15 s (bands at 126 k-points) and 17 s (bands at 320 k-points) on 16 vCPUs (AMD EPYC).", "BoltzTraP2, band interpolation and Boltzmann transport, 2 runs (11 atoms, 6 bands): 6 s (56 irreducible k-points) and 7 s (126 irreducible k-points) on 4 vCPUs (AMD EPYC).", "Together these used 11 vCPU-minutes."]}}